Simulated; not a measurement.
{"material": "amorphous Y₀.₆Si₀.₄O₁.₇ on Ga₂AsP", "family": "amorphous insulators on silicon, germanium and other cubic channels", "design": {"channel": "Ga2AsP", "host": "Y", "guest": "Si", "share": 0.4, "nitrogen": 0}, "what": "one periodic stack of amorphous Y₀.₆Si₀.₄O₁.₇ and Ga₂AsP(001), with two interfaces", "formula": "Ga48Y28As20O92P20Si19", "method": "A stack is periodic, with two abrupt interfaces on Ga₂AsP(001), and has no native oxide, interlayer, hydrogen or fixed charge. Both of the channel's faces end in Ga. The insulator has just enough extra anions to take the electrons of the faces' cut bonds. The channel is an unstrained, ordered cell of eight atoms, and not a random alloy. The insulator was melted and quenched between the faces by the learned potential PET-MAD, with every mass set to 25 u, under restraints that keep the channel whole, its back bonds free of anions, the anions apart and the film unpolarised. Then r²SCAN relaxed it for up to about eight steps at one k-point, with the channel's inner planes held, and lined up the two sides by the potentials at their atoms. The insulator's edges are medians over 6 cells of the glass alone, which PET-MAD quenched and r²SCAN relaxed. They are from PBE0 with 1/ε∞ of exact exchange, in one snapshot of PET-MAD's zero-point and 300 K vibrations. The channel's edges are HSE06's at r²SCAN's lattice, with the valence edge raised as spin–orbit coupling raises r²SCAN's. The code is our DFT code, but for the channel's lattice and spin–orbit shift and the glass's ε∞, which are VASP's.", "check_against_measurements": {"summary": "This method failed its check, against internal photoemission from one group on 12 channels and photoemission from seven groups on silicon. Between channels, a change in the insulator's conduction edge over the channel's valence edge was 0.68 eV off (root mean square), where 0.5 was allowed and predicting no change gives 0.70. A change of insulator was 0.69 eV off for electrons, against 0.64, and 0.87 for holes, against 0.92. Without silica, both were about twice as far off as predicting no change. Against internal photoemission, the conduction edges of insulators other than silica lay 0.5 eV too low on silicon, on average, and 0.5 eV too high on germanium. Barriers for holes were 0.7 eV too high on average, and Al₂O₃'s and HfO₂'s on silicon 0.9 to 2.3 eV too high. Nine of the alloy channels weren't compared, SiGe among them. The channel's gap, which the barrier for electrons subtracts, is unchecked, as are the density, the permittivity and the bonds.", "properties": {}}, "caveats": ["The potential feels no long-range field, and it sets where the ions near the interface end up, and so the interface's dipole. Melting eight pairs again in r²SCAN moved their mean barriers by up to 0.7 eV, and the standard errors leave that out.", "A stack has a gap if r²SCAN gives it over 0.3 eV at its one k-point. The others are averaged in, and the mean is unsound if they are the majority.", "By our own rule, a cell is partly crystallised if its cations' strongest Bragg peak is over half a perfect crystal's. Glassy ones have 0.15 to 0.4 of it, and some lie between.", "The hybrid's gaps of these glasses can miss those of real films by about 2 eV either way. Silica's is 9.9 eV against a measured 8.9 (Afanas'ev and Stesmans, 2000)."], "this_stack": {"electron_barrier_ev": 2.023, "hole_barrier_ev": 3.07, "r2scan_gap_at_one_k_point_ev": 2.084}, "mean_of_all_stacks": {"electron_barrier_ev": 2.243, "hole_barrier_ev": 2.848, "percent_with_a_gap": 100.0}, "partly_crystallised": false, "strongest_bragg_peak_of_the_cations": 0.184, "mean_atom_of_the_channel_faces": {"bonds_to_insulator_anions": 2.0, "bonds_to_insulator_cations": 0.0, "bonds_along_the_face": 0.0, "share_with_under_four_bonds": 0.0}, "largest_force_left_ev_angstrom": 0.107, "quench_ps": 13.8, "structure_from_learned_potential": {"lattice_angstrom": [[11.115, 0.0, 0.0], [0.0, 11.115, 0.0], [0.0, 0.0, 31.939]], "sites_fractional": [["Ga", 0.0533, 0.0197, 0.4319], ["Ga", 0.2516, 0.2581, 0.4181], ["Ga", 0.0406, 0.502, 0.4387], ["Ga", 0.2352, 0.7349, 0.4392], ["Ga", 0.5473, 0.0287, 0.441], ["Ga", 0.7399, 0.2682, 0.4413], ["Ga", 0.4496, 0.4697, 0.4313], ["Ga", 0.738, 0.7712, 0.4443], ["P", 0.1253, 0.3874, 0.3828], ["As", 0.3927, 0.1157, 0.3926], ["P", 0.132, 0.8678, 0.3915], ["As", 0.3746, 0.6351, 0.3905], ["P", 0.618, 0.3799, 0.395], ["As", 0.8823, 0.1349, 0.3979], ["P", 0.6334, 0.8843, 0.3936], ["As", 0.8759, 0.6258, 0.4032], ["Ga", 0.0025, 0.2502, 0.3477], ["Ga", 0.2522, 0.9981, 0.3485], ["Ga", 0.9976, 0.7451, 0.3508], ["Ga", 0.2515, 0.5106, 0.345], ["Ga", 0.5084, 0.2498, 0.3482], ["Ga", 0.7549, 0.0085, 0.3504], ["Ga", 0.5109, 0.7569, 0.3489], ["Ga", 0.7489, 0.5056, 0.3523], ["P", 0.125, 0.125, 0.3045], ["As", 0.375, 0.375, 0.3045], ["P", 0.125, 0.625, 0.3045], ["As", 0.375, 0.875, 0.3045], ["P", 0.625, 0.125, 0.3045], ["As", 0.875, 0.375, 0.3045], ["P", 0.625, 0.625, 0.3045], ["As", 0.875, 0.875, 0.3045], ["Ga", 0.0044, 0.0, 0.261], ["Ga", 0.2456, 0.25, 0.261], ["Ga", 0.0044, 0.5, 0.261], ["Ga", 0.2456, 0.75, 0.261], ["Ga", 0.5044, 0.0, 0.261], ["Ga", 0.7456, 0.25, 0.261], ["Ga", 0.5044, 0.5, 0.261], ["Ga", 0.7456, 0.75, 0.261], ["P", 0.125, 0.375, 0.2175], ["As", 0.375, 0.125, 0.2175], ["P", 0.125, 0.875, 0.2175], ["As", 0.375, 0.625, 0.2175], ["P", 0.625, 0.375, 0.2175], ["As", 0.875, 0.125, 0.2175], ["P", 0.625, 0.875, 0.2175], ["As", 0.875, 0.625, 0.2175], ["Ga", 0.0044, 0.25, 0.174], ["Ga", 0.2456, 0.0, 0.174], ["Ga", 0.0044, 0.75, 0.174], ["Ga", 0.2456, 0.5, 0.174], ["Ga", 0.5044, 0.25, 0.174], ["Ga", 0.7456, 0.0, 0.174], ["Ga", 0.5044, 0.75, 0.174], ["Ga", 0.7456, 0.5, 0.174], ["P", 0.125, 0.125, 0.1305], ["As", 0.375, 0.375, 0.1305], ["P", 0.125, 0.625, 0.1305], ["As", 0.375, 0.875, 0.1305], ["P", 0.625, 0.125, 0.1305], ["As", 0.875, 0.375, 0.1305], ["P", 0.625, 0.625, 0.1305], ["As", 0.875, 0.875, 0.1305], ["Ga", 0.0061, 0.9964, 0.0889], ["Ga", 0.2524, 0.2476, 0.0843], ["Ga", 0.0072, 0.4957, 0.0878], ["Ga", 0.2471, 0.7523, 0.0863], ["Ga", 0.5035, 0.9989, 0.0847], ["Ga", 0.7483, 0.2511, 0.0882], ["Ga", 0.5039, 0.4997, 0.0863], ["Ga", 0.7438, 0.7536, 0.0865], ["P", 0.1291, 0.3777, 0.0415], ["As", 0.3835, 0.1225, 0.0383], ["P", 0.1223, 0.8772, 0.0438], ["As", 0.3816, 0.6323, 0.0414], ["P", 0.6301, 0.3739, 0.0441], ["As", 0.8818, 0.125, 0.0475], ["P", 0.6255, 0.8747, 0.0373], ["As", 0.8755, 0.6234, 0.0476], ["Ga", 0.0182, 0.232, 0.0017], ["Ga", 0.2315, 0.0049, 0.9978], ["Ga", 0.0175, 0.7298, 0.0051], ["Ga", 0.2332, 0.5269, 0.0005], ["Ga", 0.5358, 0.2393, 0.9969], ["Ga", 0.7392, 0.0259, 0.0029], ["Ga", 0.5191, 0.7362, 0.9916], ["Ga", 0.7393, 0.5131, 0.0039], ["O", 0.3662, 0.3786, 0.7996], ["O", 0.904, 0.8422, 0.5995], ["Si", 0.0783, 0.0335, 0.8813], ["O", 0.1593, 0.487, 0.6504], ["Y", 0.2886, 0.3401, 0.6872], ["Si", 0.2656, 0.2957, 0.7743], ["O", 0.3386, 0.3602, 0.4526], ["O", 0.0796, 0.3753, 0.9227], ["O", 0.8165, 0.8634, 0.4853], ["O", 0.071, 0.8011, 0.5396], ["Si", 0.7527, 0.4489, 0.5235], ["Y", 0.9944, 0.8172, 0.7188], ["Si", 0.1773, 0.4169, 0.6039], ["O", 0.1024, 0.6453, 0.7071], ["O", 0.6264, 0.6106, 0.9739], ["Y", 0.7955, 0.1662, 0.9157], ["O", 0.7062, 0.2582, 0.7156], ["Y", 0.1536, 0.582, 0.9063], ["Y", 0.0198, 0.4916, 0.7487], ["Si", 0.583, 0.1174, 0.6075], ["O", 0.9136, 0.387, 0.7085], ["Y", 0.3283, 0.0872, 0.8457], ["O", 0.3864, 0.9455, 0.8877], ["Si", 0.1906, 0.627, 0.6673], ["Si", 0.6363, 0.139, 0.8212], ["Y", 0.5203, 0.8979, 0.7731], ["O", 0.3411, 0.9686, 0.7883], ["Y", 0.7379, 0.0255, 0.5179], ["O", 0.1894, 0.2177, 0.807], ["O", 0.7939, 0.3615, 0.4857], ["O", 0.7711, 0.3516, 0.6424], ["O", 0.0718, 0.1083, 0.6125], ["Y", 0.4254, 0.6147, 0.6084], ["Si", 0.7338, 0.7002, 0.7171], ["O", 0.1578, 0.6041, 0.4624], ["O", 0.542, 0.9628, 0.4931], ["O", 0.3528, 0.2958, 0.8772], ["O", 0.1914, 0.4537, 0.8513], ["Si", 0.0416, 0.1107, 0.6635], ["O", 0.8551, 0.6466, 0.7463], ["O", 0.6962, 0.2688, 0.8113], ["O", 0.8277, 0.4872, 0.9559], ["O", 0.8964, 0.1449, 0.5347], ["Y", 0.5471, 0.6421, 0.8268], ["O", 0.0447, 0.9427, 0.9207], ["O", 0.5639, 0.0217, 0.6474], ["Y", 0.7393, 0.8952, 0.626], ["Y", 0.8992, 0.2393, 0.5931], ["Si", 0.4395, 0.934, 0.6547], ["O", 0.7389, 0.3635, 0.5676], ["O", 0.043, 0.6678, 0.7943], ["O", 0.8582, 0.3412, 0.8872], ["O", 0.2537, 0.747, 0.8919], ["O", 0.6871, 0.0881, 0.8658], ["Y", 0.2455, 0.4533, 0.5054], ["Si", 0.9016, 0.7027, 0.7942], ["O", 0.4527, 0.4138, 0.7116], ["Y", 0.2583, 0.2801, 0.9375], ["O", 0.8354, 0.8441, 0.8934], ["Y", 0.4877, 0.6006, 0.7261], ["O", 0.3167, 0.0108, 0.6462], ["O", 0.1381, 0.1609, 0.4428], ["O", 0.9122, 0.2807, 0.9604], ["O", 0.7231, 0.0915, 0.5951], ["Si", 0.5405, 0.6102, 0.5055], ["O", 0.0503, 0.3678, 0.5873], ["O", 0.6003, 0.8267, 0.8326], ["O", 0.4232, 0.5534, 0.4826], ["O", 0.6721, 0.0333, 0.7875], ["O", 0.2357, 0.957, 0.5543], ["Y", 0.8736, 0.7526, 0.5385], ["O", 0.7974, 0.8061, 0.6891], ["O", 0.4541, 0.7443, 0.9376], ["O", 0.6774, 0.8672, 0.5624], ["O", 0.4831, 0.6804, 0.5462], ["O", 0.143, 0.9598, 0.8443], ["O", 0.2616, 0.508, 0.5757], ["O", 0.6638, 0.1363, 0.4642], ["O", 0.5667, 0.2591, 0.6177], ["O", 0.8133, 0.6546, 0.8308], ["Si", 0.9128, 0.8928, 0.9327], ["O", 0.4641, 0.3264, 0.9561], ["O", 0.8358, 0.5639, 0.5326], ["Y", 0.4762, 0.8808, 0.5463], ["O", 0.064, 0.3987, 0.4834], ["O", 0.9528, 0.1065, 0.871], ["O", 0.0268, 0.9667, 0.6734], ["O", 0.9578, 0.545, 0.9002], ["O", 0.1531, 0.1483, 0.9812], ["O", 0.1467, 0.1685, 0.6915], ["O", 0.6226, 0.6941, 0.4768], ["Si", 0.9303, 0.408, 0.9278], ["O", 0.6504, 0.5423, 0.8822], ["Y", 0.7691, 0.4409, 0.8289], ["O", 0.4637, 0.8207, 0.6228], ["O", 0.4947, 0.1604, 0.8148], ["Y", 0.7966, 0.648, 0.9096], ["O", 0.9079, 0.1822, 0.6663], ["O", 0.3431, 0.2117, 0.7416], ["O", 0.6034, 0.4965, 0.7838], ["Y", 0.7668, 0.9156, 0.8334], ["O", 0.2686, 0.3084, 0.6199], ["O", 0.1511, 0.8847, 0.7471], ["Si", 0.3439, 0.8381, 0.9181], ["O", 0.4371, 0.9098, 0.7051], ["O", 0.402, 0.7124, 0.7835], ["O", 0.8928, 0.8459, 0.7848], ["O", 0.6586, 0.6049, 0.6906], ["O", 0.1897, 0.3894, 0.7455], ["O", 0.2894, 0.8952, 0.9614], ["O", 0.6571, 0.145, 0.9735], ["Y", 0.5569, 0.3137, 0.7575], ["Y", 0.2227, 0.8119, 0.8048], ["Si", 0.6548, 0.3774, 0.6113], ["Y", 0.0487, 0.3017, 0.8506], ["Y", 0.2666, 0.0212, 0.7232], ["O", 0.1691, 0.7317, 0.6337], ["O", 0.9162, 0.7736, 0.9615], ["O", 0.5712, 0.4925, 0.6135], ["Y", 0.0591, 0.2125, 0.5023], ["O", 0.6348, 0.748, 0.7507], ["O", 0.4787, 0.0778, 0.5748], ["O", 0.2916, 0.486, 0.9469], ["O", 0.8381, 0.0006, 0.9552], ["O", 0.3372, 0.6148, 0.6749], ["Y", 0.2807, 0.1402, 0.5833], ["O", 0.0776, 0.988, 0.49], ["O", 0.613, 0.4901, 0.5192], ["O", 0.2263, 0.255, 0.5327], ["O", 0.1736, 0.1416, 0.8928], ["O", 0.9489, 0.4072, 0.8058], ["O", 0.4119, 0.5268, 0.8643], ["Si", 0.8192, 0.2974, 0.6886], ["Y", 0.4943, 0.5076, 0.9275], ["Si", 0.332, 0.4139, 0.8483], ["O", 0.1184, 0.6271, 0.9772], ["Y", 0.0922, 0.888, 0.6056], ["Si", 0.1627, 0.891, 0.5145], ["O", 0.2679, 0.8273, 0.4869]]}, "structure_after_r2scan": {"lattice_angstrom": [[11.115, 0.0, 0.0], [0.0, 11.115, 0.0], [0.0, 0.0, 31.939]], "sites_fractional": [["Ga", 0.0483, 0.0179, 0.4314], ["Ga", 0.2462, 0.2548, 0.4183], ["Ga", 0.0366, 0.4996, 0.4371], ["Ga", 0.2327, 0.7318, 0.439], ["Ga", 0.5401, 0.0234, 0.4399], ["Ga", 0.7343, 0.2617, 0.4406], ["Ga", 0.4447, 0.4666, 0.4309], ["Ga", 0.7296, 0.7664, 0.4441], ["P", 0.1231, 0.3855, 0.3819], ["As", 0.3878, 0.1138, 0.3922], ["P", 0.1294, 0.8661, 0.3912], ["As", 0.3728, 0.634, 0.3902], ["P", 0.6142, 0.3778, 0.3949], ["As", 0.8786, 0.1325, 0.3974], ["P", 0.6294, 0.8812, 0.3927], ["As", 0.8716, 0.624, 0.4031], ["Ga", 0.0004, 0.2478, 0.3474], ["Ga", 0.249, 0.9961, 0.3484], ["Ga", 0.9958, 0.7435, 0.3509], ["Ga", 0.25, 0.5096, 0.3449], ["Ga", 0.5061, 0.2478, 0.3483], ["Ga", 0.7523, 0.0064, 0.3502], ["Ga", 0.5092, 0.7547, 0.3485], ["Ga", 0.7464, 0.5038, 0.3523], ["P", 0.125, 0.125, 0.3045], ["As", 0.375, 0.375, 0.3045], ["P", 0.125, 0.625, 0.3045], ["As", 0.375, 0.875, 0.3045], ["P", 0.625, 0.125, 0.3045], ["As", 0.875, 0.375, 0.3045], ["P", 0.625, 0.625, 0.3045], ["As", 0.875, 0.875, 0.3045], ["Ga", 0.0044, 0.0, 0.261], ["Ga", 0.2456, 0.25, 0.261], ["Ga", 0.0044, 0.5, 0.261], ["Ga", 0.2456, 0.75, 0.261], ["Ga", 0.5044, 0.0, 0.261], ["Ga", 0.7456, 0.25, 0.261], ["Ga", 0.5044, 0.5, 0.261], ["Ga", 0.7456, 0.75, 0.261], ["P", 0.125, 0.375, 0.2175], ["As", 0.375, 0.125, 0.2175], ["P", 0.125, 0.875, 0.2175], ["As", 0.375, 0.625, 0.2175], ["P", 0.625, 0.375, 0.2175], ["As", 0.875, 0.125, 0.2175], ["P", 0.625, 0.875, 0.2175], ["As", 0.875, 0.625, 0.2175], ["Ga", 0.0044, 0.25, 0.174], ["Ga", 0.2456, 0.0, 0.174], ["Ga", 0.0044, 0.75, 0.174], ["Ga", 0.2456, 0.5, 0.174], ["Ga", 0.5044, 0.25, 0.174], ["Ga", 0.7456, 0.0, 0.174], ["Ga", 0.5044, 0.75, 0.174], ["Ga", 0.7456, 0.5, 0.174], ["P", 0.125, 0.125, 0.1305], ["As", 0.375, 0.375, 0.1305], ["P", 0.125, 0.625, 0.1305], ["As", 0.375, 0.875, 0.1305], ["P", 0.625, 0.125, 0.1305], ["As", 0.875, 0.375, 0.1305], ["P", 0.625, 0.625, 0.1305], ["As", 0.875, 0.875, 0.1305], ["Ga", 0.0053, 0.9968, 0.0887], ["Ga", 0.2505, 0.247, 0.0843], ["Ga", 0.0064, 0.4956, 0.0879], ["Ga", 0.2468, 0.7514, 0.086], ["Ga", 0.5026, 0.9988, 0.0846], ["Ga", 0.7472, 0.2509, 0.088], ["Ga", 0.5026, 0.5003, 0.0863], ["Ga", 0.7427, 0.7531, 0.0867], ["P", 0.1242, 0.3741, 0.0413], ["As", 0.3782, 0.1195, 0.038], ["P", 0.119, 0.874, 0.0434], ["As", 0.3782, 0.6289, 0.0402], ["P", 0.6246, 0.3716, 0.0439], ["As", 0.8772, 0.1218, 0.0469], ["P", 0.621, 0.8709, 0.0372], ["As", 0.8713, 0.6204, 0.0477], ["Ga", 0.0123, 0.2282, 0.001], ["Ga", 0.2262, 0.0009, 0.9972], ["Ga", 0.0122, 0.7263, 0.005], ["Ga", 0.2267, 0.5224, 0.0001], ["Ga", 0.5279, 0.2374, 0.9965], ["Ga", 0.7316, 0.0227, 0.0031], ["Ga", 0.5135, 0.7335, 0.9902], ["Ga", 0.7328, 0.5111, 0.0041], ["O", 0.351, 0.3715, 0.7987], ["O", 0.8885, 0.8317, 0.5996], ["Si", 0.0643, 0.0272, 0.8813], ["O", 0.1411, 0.4773, 0.6483], ["Y", 0.2742, 0.3331, 0.6865], ["Si", 0.2495, 0.2891, 0.7736], ["O", 0.335, 0.3565, 0.452], ["O", 0.0694, 0.3711, 0.922], ["O", 0.8067, 0.8591, 0.4847], ["O", 0.053, 0.7978, 0.5379], ["Si", 0.741, 0.4397, 0.5228], ["Y", 0.9778, 0.8087, 0.7196], ["Si", 0.1632, 0.4065, 0.6024], ["O", 0.081, 0.6378, 0.7036], ["O", 0.6236, 0.61, 0.9718], ["Y", 0.7827, 0.1602, 0.9165], ["O", 0.6882, 0.2482, 0.7143], ["Y", 0.1402, 0.5752, 0.9067], ["Y", 0.0023, 0.4828, 0.7479], ["Si", 0.5686, 0.1088, 0.6062], ["O", 0.8958, 0.3782, 0.7074], ["Y", 0.3129, 0.0807, 0.8451], ["O", 0.3758, 0.9349, 0.8846], ["Si", 0.1729, 0.6175, 0.6652], ["Si", 0.623, 0.1329, 0.8208], ["Y", 0.5066, 0.8938, 0.7745], ["O", 0.3243, 0.9617, 0.7876], ["Y", 0.7265, 0.0192, 0.5172], ["O", 0.173, 0.2113, 0.8061], ["O", 0.7877, 0.3525, 0.4856], ["O", 0.7558, 0.3395, 0.6412], ["O", 0.0547, 0.0985, 0.6122], ["Y", 0.4125, 0.6079, 0.6091], ["Si", 0.7136, 0.6949, 0.7163], ["O", 0.154, 0.5999, 0.4601], ["O", 0.532, 0.9562, 0.4918], ["O", 0.3383, 0.2869, 0.8758], ["O", 0.1795, 0.4487, 0.8505], ["Si", 0.0254, 0.1002, 0.6633], ["O", 0.8344, 0.6391, 0.7448], ["O", 0.6793, 0.264, 0.8103], ["O", 0.8201, 0.48, 0.9563], ["O", 0.8852, 0.1372, 0.5338], ["Y", 0.5368, 0.6363, 0.8272], ["O", 0.0331, 0.9361, 0.9206], ["O", 0.5494, 0.016, 0.6466], ["Y", 0.7241, 0.8862, 0.6255], ["Y", 0.8852, 0.2284, 0.5926], ["Si", 0.4259, 0.9275, 0.6545], ["O", 0.7248, 0.3543, 0.5664], ["O", 0.0227, 0.66, 0.7912], ["O", 0.8469, 0.3341, 0.8869], ["O", 0.2427, 0.739, 0.8909], ["O", 0.6733, 0.0853, 0.8658], ["Y", 0.2384, 0.448, 0.5047], ["Si", 0.881, 0.6939, 0.7927], ["O", 0.4377, 0.4069, 0.7108], ["Y", 0.2498, 0.275, 0.9372], ["O", 0.8257, 0.8339, 0.8933], ["Y", 0.4693, 0.5934, 0.7275], ["O", 0.3038, 0.004, 0.645], ["O", 0.128, 0.1617, 0.4418], ["O", 0.9044, 0.2729, 0.9595], ["O", 0.7084, 0.0831, 0.5935], ["Si", 0.5315, 0.6035, 0.5052], ["O", 0.0376, 0.3562, 0.5843], ["O", 0.5897, 0.8213, 0.8326], ["O", 0.4129, 0.5537, 0.4813], ["O", 0.6623, 0.0269, 0.7877], ["O", 0.2208, 0.9484, 0.5549], ["Y", 0.8552, 0.7452, 0.5384], ["O", 0.779, 0.7994, 0.6883], ["O", 0.444, 0.7381, 0.9364], ["O", 0.6655, 0.8587, 0.5611], ["O", 0.4748, 0.671, 0.5466], ["O", 0.1285, 0.9536, 0.8439], ["O", 0.2501, 0.4973, 0.5749], ["O", 0.657, 0.1293, 0.4623], ["O", 0.5506, 0.251, 0.6153], ["O", 0.7946, 0.6441, 0.8292], ["Si", 0.9016, 0.8848, 0.9328], ["O", 0.4574, 0.3213, 0.9543], ["O", 0.8219, 0.5559, 0.532], ["Y", 0.4639, 0.8725, 0.5447], ["O", 0.0585, 0.396, 0.4817], ["O", 0.9382, 0.0972, 0.8703], ["O", 0.011, 0.9559, 0.6728], ["O", 0.9444, 0.5384, 0.8991], ["O", 0.1475, 0.1445, 0.9803], ["O", 0.1306, 0.1583, 0.6912], ["O", 0.6152, 0.6893, 0.4773], ["Si", 0.9198, 0.4011, 0.9276], ["O", 0.6395, 0.5341, 0.8822], ["Y", 0.756, 0.4334, 0.8297], ["O", 0.452, 0.8136, 0.6229], ["O", 0.4806, 0.1486, 0.8132], ["Y", 0.783, 0.6402, 0.9116], ["O", 0.892, 0.172, 0.666], ["O", 0.3268, 0.2053, 0.7408], ["O", 0.5866, 0.4907, 0.783], ["Y", 0.7555, 0.9119, 0.8346], ["O", 0.2528, 0.2982, 0.6194], ["O", 0.1377, 0.8734, 0.7465], ["Si", 0.3334, 0.8309, 0.9166], ["O", 0.4228, 0.9044, 0.7049], ["O", 0.3888, 0.7074, 0.7846], ["O", 0.8734, 0.8378, 0.7844], ["O", 0.6353, 0.6023, 0.6894], ["O", 0.1736, 0.3825, 0.7444], ["O", 0.2808, 0.8937, 0.9591], ["O", 0.6486, 0.1411, 0.9734], ["Y", 0.5407, 0.3072, 0.7572], ["Y", 0.2101, 0.8053, 0.8053], ["Si", 0.6406, 0.3682, 0.6101], ["Y", 0.0358, 0.2961, 0.8507], ["Y", 0.251, 0.0125, 0.7231], ["O", 0.1603, 0.7199, 0.63], ["O", 0.9071, 0.7663, 0.9618], ["O", 0.5588, 0.4846, 0.6115], ["Y", 0.0471, 0.2115, 0.502], ["O", 0.6167, 0.7427, 0.7504], ["O", 0.4654, 0.0673, 0.5733], ["O", 0.2816, 0.4794, 0.9461], ["O", 0.8253, 0.9927, 0.9544], ["O", 0.3184, 0.6029, 0.6747], ["Y", 0.2676, 0.1313, 0.5826], ["O", 0.0721, 0.9857, 0.4888], ["O", 0.6015, 0.4791, 0.5157], ["O", 0.2168, 0.2484, 0.5316], ["O", 0.1595, 0.1359, 0.8921], ["O", 0.9346, 0.3987, 0.8051], ["O", 0.4029, 0.5173, 0.8639], ["Si", 0.8026, 0.2865, 0.688], ["Y", 0.483, 0.5045, 0.9279], ["Si", 0.3196, 0.4071, 0.8479], ["O", 0.1122, 0.6233, 0.9768], ["Y", 0.0768, 0.8783, 0.6051], ["Si", 0.1498, 0.8853, 0.5144], ["O", 0.2582, 0.8215, 0.488]]}, "definitions": "The barrier for holes is the channel's valence edge less the insulator's, and that for electrons is the insulator's conduction edge less the channel's. By our own rule, the glass's valence edge passes over one filled level for every 20 anions, which in oxides usually puts it 0.2 to 0.7 eV under the highest, and with nitrogen can put it further. Its conduction edge passes over up to as many empty levels that are spread over fewer than ten atoms.", "run_times": ["r²SCAN and HSE06 on the channel's crystal in our DFT code (8 atoms): 49 s on 16 vCPUs (AMD EPYC).", "melt, quench and vibrations of the glass with PET-MAD, 6 runs (108 atoms): 786 to 2,354 s each on 4 vCPUs (AMD EPYC, Intel Xeon).", "r²SCAN relaxation of the glass in our DFT code, 6 runs (108 atoms): 112 to 362 s each on 16 vCPUs (AMD EPYC, Intel Xeon).", "levels of the glass in our DFT code, once with HSE06 and twice with dielectric-dependent PBE0, 6 runs (108 atoms): 221 to 355 s each on 16 vCPUs (AMD EPYC, Intel Xeon).", "melt and quench of the insulator on the channel with PET-MAD, 10 runs (227 atoms): 873 to 2,017 s each on 16 vCPUs (AMD EPYC).", "r²SCAN relaxation of the stack in our DFT code, 10 runs (227 atoms): 156 to 413 s each on 16 vCPUs (AMD EPYC, Intel Xeon)."]}